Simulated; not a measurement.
{"fragment": "Ru(CF3C(O)CC(CF3)O)", "formula": "RuC5O2F6", "face": "Ru(0001)", "about": "Part of a network of reactions for the thermal atomic layer deposition of Ru on itself. The slab was cut from the crystal at rev-vdW-DF2's lattice (a = 2.711, c = 4.276 Å), and is 6.4 Å thick, with its lowest 50% of atoms held. In rev-vdW-DF2's tests of this slab with Cl, CO and an adatom, a finer k-mesh than the energies' moved an energy of adsorption by up to 0.01 eV (0.5%), a wider cell (where the site was the same) by 0.01 eV (0.6%), and more held layers by 0.07 eV (3.3%), where the percentages are of those energies' mean size.", "method": "Plane-wave PAW DFT. rev-vdW-DF2 made the structures and vibrations, from starts that learned potentials proposed, and r²SCAN+rVV10, optB88-vdW and RPBE are single points on those structures. optB88-vdW is close kin to rev-vdW-DF2, so their agreement shows little, and RPBE has no dispersion, so it binds large fragments too weakly. A star marks what is adsorbed. Each fragment is alone in its cell on a clean face, where a film that grows is crowded and rough. Energies are electronic, with no zero-point energy unless they say so. The slab is Ru100, with its lowest 50 atoms held, in a cell of 1.59 nm² by 25 Å, with a dipole correction. Its k-mesh is 2×2 shifted for structures and 3×3 shifted for energies, which are extrapolated from a Gaussian smearing of 0.2 eV. Each energy had a search for lower electronic states. rev-vdW-DF2's also tested for a magnet, and the other methods have spin only where it found one. Free molecules and solids were relaxed in rev-vdW-DF2 too, in cells and meshes of their own, and each method has one cutoff for them and the slab. Atoms count as bonded within 1.22 times the sum of their covalent radii plus 0.1 Å, and hollows of different stacking aren't told apart. Wavenumbers are with the slab held still, so by the reduced mass the stretch of a bond to one of its atoms is too low, by up to about half where that atom is much the lighter.", "search": "The learned potential PET-MAD relaxed 112 starts, which were made by docking it at random sites. It then tried 96 changes to the lowest. Another learned potential relaxed 144 more starts. DFT relaxed 4 of the proposed structures.", "known_errors": ["Against 9 binding energies of H, O and small molecules on Ru, Rh and Ir, derived from measurements, the mean absolute error was 0.33 eV (29% of the mean size) in rev-vdW-DF2, 0.49 (43%) in r²SCAN+rVV10, 0.33 (29%) in optB88-vdW and 0.29 (25%) in RPBE. In rev-vdW-DF2, all of them were too strong. RPBE's error is mostly that of NH₃ and two alkanes, which it binds too weakly or not at all. In rev-vdW-DF2, 7 differences between them of over 0.2 eV (0.61 on average) were 25% off, and 100% had the right sign. So rev-vdW-DF2 missed our pass mark (0.2 eV and 25%, with differences under 50% off and 85% right in sign). Trends between faces are barely tested. No measured case had a halogen, a precursor or a large ligand, or was on Mo or a compound.", "In all 26 whole reactions that were checked against tabulated enthalpies (of metal halides, carbonyls and RuO₄), all four methods put the way from the gaseous precursor to the film too far uphill, by a mean 1.6 to 1.9 eV a molecule (47% to 57% of the mean size). Their spread doesn't show this error, and how it's shared among the steps is unknown.", "A random 75 early fragments were searched again, about three times as hard and from another seed. In rev-vdW-DF2 that found a state over 0.1 eV lower (3% of a mean formation energy) in 6 of them, by at most 0.8 eV. The larger ones among them had had about 50 to 65 starts on PET-MAD, where later ones have 112."], "first_starts_that_became_something_else_on_PET-MAD": {"Ru* + CF3C(O)CC(CF3)O*": 5, "Ru(CF3C(O)CC(CF)O)* + 2 F*": 2, "Ru(CF2C(O)CC(CF3)O)* + F*": 2}, "formation_energy_eV": {"reaction": "Ru(solid) + 2 H2O(g) + 5 CH4(g) + 6 HF(g) → Ru(CF3C(O)CC(CF3)O)* + 15 H2(g)", "rev-vdW-DF2": 9.5, "r²SCAN+rVV10": 9.88, "optB88-vdW": 9.19, "RPBE": 12.92, "range": "3.73 eV, 36% of their mean size (0.69 eV without RPBE)", "signs": "agree"}, "in_rev-vdW-DF2": {"bonded": "Ru to 4 Ru; C to 1 Ru (×2); C to 3 Ru; O to 1 Ru", "bonds_to_the_slab_Å": {"Ru1–Ru(s)": [2.31, 2.35, 2.67, 3.13], "C3–Ru(s)": [2.17], "C4–Ru(s)": [2.08, 2.27, 2.52], "C5–Ru(s)": [2.25], "O6–Ru(s)": [2.0]}, "own_bonds_Å": {"Ru1–O2": 1.91, "O2–C3": 1.38, "C3–C4": 1.48, "C4–C5": 1.46, "C5–O6": 1.35, "C5–C7": 1.54, "C7–F8": 1.35, "C7–F9": 1.35, "C7–F10": 1.35, "C3–C11": 1.53, "C11–F12": 1.39, "C11–F13": 1.35, "C11–F14": 1.35}, "bader_charge_e": -1.14, "bader_charges_e": {"Ru1": 0.38, "O2": -0.94, "C3": 0.45, "C4": -0.29, "C5": 0.53, "O6": -0.97, "C7": 1.76, "F8": -0.63, "F9": -0.61, "F10": -0.65, "C11": 1.72, "F12": -0.64, "F13": -0.63, "F14": -0.61}, "work_function_eV": {"clean": 5.29, "with_it": 5.62}, "d_band_centre_of_the_bonded_atoms_when_clean_eV": -1.46, "largest_move_of_a_slab_atom_Å": 0.19, "wavenumbers_cm-1": "35 51 59 67 74 93 113 127 143 165 178 204 217 237 271 289 322 374 408 425 467 501 513 533 559 594 610 641 675 721 756 792 962 1008 1025 1067 1079 1098 1111 1147 1187 1248", "poses_and_their_eV_above_it_on_the_structures_mesh": [["Ru to 4 Ru; C to 1 Ru (×2); C to 3 Ru; O to 1 Ru", 0.0], ["Ru to 4 Ru; O to 1 Ru; C to 1 Ru (×2); C to 3 Ru", 0.02], ["Ru to 4 Ru; O to 2 Ru; C to 1 Ru (×2); C to 2 Ru", 0.31], ["Ru to 3 Ru; C to 1 Ru; C to 2 Ru; O to 1 Ru", 0.5]], "structure_Å": "Ru1 0.00 0.00 1.78; O2 0.43 1.45 2.94; C3 0.35 2.63 2.23; C4 1.59 3.24 1.69; C5 2.97 3.02 2.11; O6 3.86 4.03 1.97; C7 3.39 2.10 3.27; F8 4.74 2.13 3.42; F9 2.84 2.52 4.44; F10 3.06 0.80 3.10; C11 -0.61 3.51 3.03; F12 -0.95 4.70 2.40; F13 -1.77 2.88 3.28; F14 -0.07 3.88 4.21; Ru(s) -0.06 -2.61 0.04; Ru(s) -1.55 -0.33 0.05; Ru(s) -0.08 2.12 0.17; Ru(s) 1.46 -0.36 0.03; Ru(s) 2.70 2.10 0.07; Ru(s) 1.31 4.47 0.04; Ru(s) 4.03 4.44 0.02"}, "run_times": ["a search for a fragment's poses with the learned potential PET-MAD (114 atoms): 1,119 s on 16 vCPUs (AMD EPYC).", "relaxations with a learned potential, and not DFT (114 atoms): 30 s on one shared H100.", "rev-vdW-DF2 relaxation of a slab, 5 runs (100 to 114 atoms): 82 to 872 s each on 16 vCPUs (AMD EPYC, Intel Xeon).", "rev-vdW-DF2 single point on a slab, with a search for lower electronic states, 3 runs (100 to 114 atoms): 47 to 1,352 s each on 16 vCPUs (AMD EPYC).", "r²SCAN+rVV10 single point on a slab, with a search for lower electronic states, 2 runs (100 to 114 atoms): 266 to 327 s each on 16 vCPUs (AMD EPYC).", "optB88-vdW single point on a slab, with a search for lower electronic states, 2 runs (100 to 114 atoms): 78 to 153 s each on 16 vCPUs (AMD EPYC).", "RPBE single point on a slab, with a search for lower electronic states, 2 runs (100 to 114 atoms): 54 to 88 s each on 16 vCPUs (AMD EPYC).", "rev-vdW-DF2 force constants of an adsorbate by finite differences in the DFT code, 3 runs (114 atoms): 917 to 2,095 s each on 16 vCPUs (AMD EPYC, Intel Xeon)."]}